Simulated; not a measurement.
{"formula": "Pd6AgAu", "space_group": "C2/m", "property": "relaxed structure and formation energy", "method": {"name": "r²SCAN", "program": "dft", "known_error": "On alloys and other crystals with few anions or none in our tests, it missed measured formation enthalpies by 0.05 eV per atom and volumes by 1.5% on average. Its competing phases and elements may have used any of our builds. Put on one zero, their energies agreed within 0.13 meV per atom in nine of ten, but about one magnetic run in fifty ended in another state."}, "notes": ["A learned potential took the relaxation's first steps, and DFT finished it. No distortion of lower symmetry was looked for, except any that an order of spins or orbitals brings, so the crystal may be unstable against one.", "The values with spin–orbit coupling rest on a further run, with no atom moved and the spins started along c. All the others leave it out.", "The hull is built from a list of measured and predicted phases of these elements, in the same method. Most of those were relaxed by a learned potential and then loosely by DFT, which in a few left the potential's cell as it was.", "In our tests the cohesive energies of 22 transition metals missed by 0.4 eV per atom on average, and a compound carries its elements' errors in proportion.", "The states at the Fermi level are averaged over about 0.1 eV.", "A label such as Pd1 counts that element's sites, in the structure's order.", "The formation energy is relative to fcc Pd (ferromagnetic in r²SCAN, unlike the real metal; the moments lower that metal by about 10 meV per Pd atom), fcc Ag and fcc Au."], "caution": "Some of these results are doubtful; see the notes after them.", "structure": {"cell": {"a": 8.871, "b": 3.957, "c": 7.899, "beta": 116.45}, "sites": [["Pd", "4i", 0.2499, 0, 0.3743], ["Pd", "4i", 0.2503, 0, 0.8758], ["Pd", "4i", 0.4997, 0, 0.2492], ["Ag", "2a", 0, 0, 0], ["Au", "2c", 0, 0, 0.5]], "relaxed_in": "r²SCAN", "before_relaxation": {"source": "a calculated one from the Alexandria database", "space_group": "C2/m", "cell": {"a": 8.985, "b": 3.983, "c": 7.985, "beta": 116.47}, "sites": [["Pd", "4i", 0.25, 0, 0.3745], ["Pd", "4i", 0.2499, 0, 0.8754], ["Pd", "4i", 0.4996, 0, 0.2492], ["Ag", "2a", 0, 0, 0], ["Au", "2c", 0, 0, 0.5]]}}, "values": {"formation_energy_eV_per_atom": -0.041, "energy_above_hull_meV_per_atom": 11, "cohesive_energy_eV_per_atom": 3.9, "band_gap_eV": 0.0, "states_at_fermi_level_per_eV_per_atom": 1.07, "unenhanced_sommerfeld_coefficient_mJ_per_K2_per_mol_of_atoms": 2.52, "density_g_per_cm3": 12.62, "volume_Å3_per_atom": 15.52, "magnetic_order": "ferromagnetic", "kind_of_order_is_decided_in_this_method": false, "net_moment_μB_per_formula_unit": 1.42, "formation_energy_with_spin_orbit_eV_per_atom": -0.046, "band_gap_with_spin_orbit_eV": 0.0, "states_at_fermi_level_with_spin_orbit_per_eV_per_atom": 1.14, "dimensions_of_bonding": 3, "is_polar": false, "nearest_neighbours_Å": {"Pd–Ag": 2.79, "Pd–Pd": 2.79, "Pd–Au": 2.8}, "neighbours": {"Pd1": "8 Pd (7 at 2.80 and 1 at 2.81 Å), 1 Ag at 2.80 Å and 3 Au at 2.80 Å [cuboctahedron]", "Pd2": "8 Pd (3 at 2.79 and 5 at 2.80 Å), 3 Ag at 2.80 Å and 1 Au at 2.81 Å [cuboctahedron]", "Pd3": "8 Pd (1 at 2.79, 6 at 2.80 and 1 at 2.81 Å), 2 Ag at 2.79 Å and 2 Au at 2.80 Å [cuboctahedron]", "Ag": "12 Pd (4 at 2.79 and 8 at 2.80 Å) [cuboctahedron]", "Au": "12 Pd (10 at 2.80 and 2 at 2.81 Å) [cuboctahedron]"}, "shortest_distances_of_other_pairs_Å": {"Ag–Au": 3.95, "Ag–Ag": 3.96, "Au–Au": 3.96}, "lowest_mixture_of_other_formulas": [{"formula": "Pd2AgAu", "space_group": "Imma", "share_of_atoms": 0.5, "formation_energy_eV_per_atom": -0.104, "structure_is_by_analogy": true}, {"formula": "Pd", "share_of_atoms": 0.5}], "energy_above_that_mixture_meV_per_atom": 11}, "notes_on_the_results": {"notes": ["Another structure of this formula, one from Alexandria in space group P4/mmm, lies 1 meV per atom below the crystal, which counts as a tie, and has nearly the same volume.", "The magnetic order is undecided, since the lowest states are too close to rank with confidence. DFT often gives a metal weak moments that the real one lacks, so this one's may not be real."]}, "run_times": {"relaxation_and_ground_state": ["The learned potential PET-MAD, first guess at the structure, which DFT may not use (8 atoms): 14 s on 4 vCPUs (AMD EPYC).", "r²SCAN single point, 9 runs (8 atoms): from 10 s (288 k-points, light settings) to 71 s (288 k-points, spin-polarised, light settings) on 4 vCPUs (Intel Xeon), summing to 5.8 min.", "r²SCAN single point, 2 runs (8 atoms, 800 k-points): 15 s and 19 s (spin-polarised) on 16 vCPUs (Intel Xeon).", "r²SCAN relaxation, 2 runs (8 atoms): 14 s (375 k-points, spin-polarised, 5 steps) and 26 s (800 k-points, 6 steps) on 16 vCPUs.", "r²SCAN single point with band energies (8 atoms, 800 k-points, bands at 482 k-points, spin-polarised): 49 s on 16 vCPUs (Intel Xeon).", "r²SCAN single point with density of states (8 atoms, 192 k-points, 1,536-point k-mesh for the density of states, spin-polarised): 9 s on 16 vCPUs (AMD EPYC).", "r²SCAN+SOC single point with density of states (8 atoms, 192 k-points, 1,536-point k-mesh for the density of states): 46 s on 16 vCPUs (AMD EPYC).", "Together these used 72 vCPU-minutes."]}}